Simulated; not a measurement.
{"what": "Modifying a surface, as before an etch: added F, on bare Al(110)", "coverage": "16 F atoms in the cell, which is 17.8 per nm², or 2 for each (1×1) cell of the unreconstructed face", "series": "The coverage changes, through 1, 2, 4, 6, 8, 12, 16 and 24 in the cell.", "method": "Plane-wave PAW DFT in our DFT code, with a smooth cutoff centred on 570 eV, a shifted 3×4 mesh, a dipole correction, and Gaussian smearing of 0.2 eV, extrapolated to zero. Slabs and gases were relaxed in r²SCAN+rVV10. RPBE and rev-vdW-DF2 are single points on the r²SCAN+rVV10 structures and lattice, and of those only rev-vdW-DF2 has dispersion. The cell keeps the untreated lattice, so a modified layer can be strained. Energies have no zero-point, thermal or spin–orbit terms, and none is a barrier. Each slab's energy had a search for lower electronic states, spin-polarised ones included. Each gas is the lowest of a few shapes, in each functional's own lowest spin, which needn't be the measured ground state.", "starting_surface": "Al₆₄, over 90.0 Å². The slab was cut from the bulk crystal, with 8 atomic layers. The lowest 3 are held at the bulk's places.", "search": "Basin hopping with short anneals, on the learned potentials PET-MAD-XS and PET-MAD-S (1.6), which have no spin, tried 20,449 structures, with the added atoms on the surface, in its bonds and beneath it. From the lowest, 400 more were tried on another learned potential. The lowest structures with other added elements were also tried here, first on a learned potential. The surface's own atoms could move, but none was added or lost. A structure didn't count if a molecule had come off, if two like added atoms had bonded, if one lay among the held atoms, or if it stood over 6 Å above the starting top. DFT calculated 20 of them and relaxed 4, with PET-MAD-S choosing the optimiser's steps. DFT ranked them without spin, apart from the few that had a search for lower states. The lowest in this cell needn't be the real surface's form, nor one that it can reach.", "known_errors": "This kind's check against measurements passed for structures, and missed for energies and levels. In r²SCAN+rVV10, 25 bond lengths of adatoms on metals, Si and Ge were off by a mean 1.3% (0.03 Å), and the commonest site was right in all 30 layers, though for I on Ni(100) the lowest structure was a rebuilt one, and not the measured overlayer. It overbound H, O, Cl and I on metals by a mean 12% of the bond to the free atom (0.41 eV in 14 cases, against a mark of 8%), and by 28% in the four with a halogen. On those 14, rev-vdW-DF2 erred by 12% and RPBE by 5%. They take the lowest calculated coverage, which can be below the measured one. In r²SCAN+rVV10, eight changes of a work function, ionisation energy or electron affinity were off by a mean 38% (0.51 eV, against a mark of 25%), and 11 of 12 measured signs were right. The largest error was 87% (2.6 eV), for O on diamond, where the search found a rebuilt layer that the real surface needn't have. Against nine measured enthalpies of reactions among main-group gases, the bare electronic energies were off by a mean 2% (0.16 eV) in r²SCAN+rVV10, 8% in RPBE, 5% in rev-vdW-DF2 and 2% in HSE06. Against four of tungsten's fluorides, which also lack spin–orbit coupling, r²SCAN+rVV10 overbound by a mean 7% (0.9 eV). Removal energies haven't been checked against measurements, and aren't etch rates. They can jump by several eV between coverages, with how well the hole heals. Of about 1,600 whose remaining atoms another calculation also reached, a fifth were over 10% lower with the rest in its lowest known form. RPBE's removal energies can be far below the others'. In one test each on Si, TiN and HfO₂, relaxing the slabs in RPBE at its own volume raised them by 1, 5 and 19% (up to 0.65 eV), which closed under a fifth of that difference. A second search, twice as hard and from another seed, ended over 0.05 eV a cell above or below the first in 3 of 78 plain overlayers, and in 33 of 76 rebuilt layers. Those 33 differed by a median 3% of the mean reaction energy (0.04 eV), and four by over 10%. On the same structures and one k-point, VASP differed from our DFT code by a mean 0.7% in both 173 reaction energies (0.01 eV) and 100 removal energies (0.03 eV). Lower structures can still have been missed. A rebuilt layer's shift of levels depends on the structure that its search ended in, which all the methods share. In 76 such layers a second search moved it by a mean 22% (0.24 eV) in r²SCAN+rVV10, and by up to 2 eV, with a change of sign. It moved 78 plain overlayers' shifts by a mean 4%, and seven of those by 0.05 to 0.5 eV.", "lowest_structure_in_r²SCAN+rVV10": "Back bonds broken in the cell: 36. Added atoms that lie beneath a neighbour: 4. Atoms other than H, N, O, S and halogens that lie over 1.2 Å from the starting places that they best match: 8 Al (up to 3.1 Å; 5 lifted by over 1.5 Å, and at most 2.3). With so many moved, another matching of the atoms could give far fewer broken and new bonds. New bonds among the surface's own atoms: 2 Al–Al.", "reaction_energies_eV (negative is downhill)": [{"reaction": "1/2 F₂(g) → F(surface)", "mean_from_the_starting_surface": {"r²SCAN+rVV10": -4.86, "RPBE": -4.23, "rev-vdW-DF2": -4.61}, "methods_on_its_sign": "they agree", "mean_from_12_to_16_in_the_cell": {"r²SCAN+rVV10": -4.98, "RPBE": -4.15, "rev-vdW-DF2": -4.71}}, {"reaction": "F(g) → F(surface)", "mean_from_the_starting_surface": {"r²SCAN+rVV10": -5.72, "RPBE": -5.2, "rev-vdW-DF2": -5.79}, "methods_on_its_sign": "they agree"}, {"reaction": "HF(g) → F(surface) + 1/2 H₂(g)", "mean_from_the_starting_surface": {"r²SCAN+rVV10": -2.05, "RPBE": -1.53, "rev-vdW-DF2": -1.9}, "methods_on_its_sign": "they agree"}], "taking_off_an_atom": {"about": "The energy to take one atom of the surface into the gas, alone or with ligands from within 5 Å. PET-MAD-S ranked up to 12 unlike atoms that have enough within that reach, mostly with only their own and the nearest others, and DFT relaxed what the easiest of those left behind. That had no further search, so each value is an upper bound on its reaction's energy in this cell. A lone atom was taken from a modified site. Bonds and moves are net changes, since a like atom can drop into the hole. Only these products were tried.", "from_this_surface": [{"leaves_as": "Al(g)", "its_unpaired_electrons_in_r²SCAN+rVV10": 1, "energy_eV": {"r²SCAN+rVV10": 4.24, "RPBE": 3.45, "rev-vdW-DF2": 3.74}, "methods_on_the_sign": "they agree", "bonds_cut": {"Al–Al": 2, "Al–F": 2}, "net_bonds_gained_by_the_rest": {"Al–F": 1, "Al–Al": -5}, "atoms_tried": 5, "largest_move_of_the_rest_Å": 1.68}, {"leaves_as": "AlF(g)", "its_unpaired_electrons_in_r²SCAN+rVV10": 0, "energy_eV": {"r²SCAN+rVV10": 4.12, "RPBE": 2.53, "rev-vdW-DF2": 3.26}, "methods_on_the_sign": "they agree", "bonds_cut": {"Al–Al": 3, "Al–F": 2}, "net_bonds_gained_by_the_rest": {"Al–Al": -1}, "its_ligands": "It had 1 of its 1 ligand already.", "atoms_tried": 7, "largest_move_of_the_rest_Å": 1.23}, {"leaves_as": "AlF₃(g)", "its_unpaired_electrons_in_r²SCAN+rVV10": 0, "energy_eV": {"r²SCAN+rVV10": 4.24, "RPBE": 2.19, "rev-vdW-DF2": 3.58}, "methods_on_the_sign": "they agree", "bonds_cut": {"Al–Al": 2, "Al–F": 6}, "net_bonds_gained_by_the_rest": {"Al–Al": 1, "Al–F": 1}, "its_ligands": "It had 3 of its 3 ligands already.", "atoms_tried": 8, "largest_move_of_the_rest_Å": 1.06}], "from_the_starting_surface": [{"leaves_as": "Al(g)", "its_unpaired_electrons_in_r²SCAN+rVV10": 1, "energy_eV": {"r²SCAN+rVV10": 3.92, "RPBE": 3.27, "rev-vdW-DF2": 3.48}, "methods_on_the_sign": "they agree", "bonds_cut": {"Al–Al": 7}, "atoms_tried": 3, "largest_move_of_the_rest_Å": 0.09}]}, "the_modified_layer": {"about": "All in r²SCAN+rVV10, as means over each group. For the surface's own atoms, two numbers are the values before and after the modification. Bonds are judged by distance. A back bond joins two of the starting surface's atoms, other than H and terminal groups, and counts as broken once it's 25% longer or another atom has gone into it. ICOHP (more negative for a stronger covalent bond, and not a bond energy) and the bond order ICOBI come from our DFT code's own, still provisional projection, and compare only between bonds of the same elements. Bader's charges are left out where their basins are in doubt. Löwdin's depend on the projection, and show only trends.", "added_atoms": [{"atoms": "12 F, bonded to 2 Al", "height_over_those_Å": 0.68, "Löwdin_charge_e": -0.47, "F–Al": {"length_Å": 1.837, "range_Å": [1.8, 1.91], "ICOHP_eV": -4.95, "ICOBI": 0.37}}, {"atoms": "4 F, bonded to 2 Al, with at least one of those over 0.6 Å above it", "height_over_those_Å": -1.18, "Bader_charge_e": -0.92, "Löwdin_charge_e": -0.47, "F–Al": {"length_Å": 1.84, "ICOHP_eV": -4.76, "ICOBI": 0.34}}], "lowest_and_highest_added_atom_over_the_starting_top_Å": [0.89, 3.39], "mean_distance_to_the_nearest_like_added_atom_Å": {"F": 2.4}, "the_surface's_atoms": [{"atoms": "3 Al, bonded to 2 F of the added atoms", "rise_Å": 0.99, "Bader_charge_e": [-0.07, null], "change_of_Löwdin_charge_e": 0.54, "back_bonds_an_atom": {"before": 7.0, "kept": 3.3, "broken": 3.7, "new": {"Al": 0.3}}, "kept_back_bonds": {"to": "Al", "length_Å": [2.794, 2.826], "ICOHP_eV": [-2.33, -3.03], "ICOBI": [0.389, 0.498]}}, {"atoms": "1 lifted Al, bonded to 2 F of the added atoms", "rise_Å": 2.34, "Bader_charge_e": [0.07, null], "change_of_Löwdin_charge_e": 0.61, "back_bonds_an_atom": {"before": 11.0, "kept": 2.0, "broken": 9.0, "new": {"Al": 1.0}}, "kept_back_bonds": {"to": "Al", "length_Å": [2.798, 2.604], "ICOHP_eV": [-1.96, -4.48], "ICOBI": [0.294, 0.736]}}, {"atoms": "4 lifted Al, bonded to 6 F of the added atoms", "rise_Å": 2.14, "Bader_charge_e": [-0.07, null], "change_of_Löwdin_charge_e": 1.47, "back_bonds_an_atom": {"before": 7.0, "kept": 2.0, "broken": 5.0}, "kept_back_bonds": {"to": "Al", "length_Å": [2.82, 2.823], "ICOHP_eV": [-2.69, -0.73], "ICOBI": [0.472, 0.024]}}], "broken_back_bonds_in_the_cell": 36}, "levels_eV": {"work_function_before_and_after": {"r²SCAN+rVV10": [4.18, 3.91], "RPBE": [4.03, 3.78], "rev-vdW-DF2": [4.26, 4.05]}, "its_change": {"r²SCAN+rVV10": -0.27, "RPBE": -0.25, "rev-vdW-DF2": -0.21}}, "other_structures": {"others_that_r²SCAN+rVV10_relaxed_to_within_0.01_to_0.2_eV_a_cell": 2}, "structure": {"about": "Relaxed in r²SCAN+rVV10, in Cartesian Å, and without its 40 deepest atoms.", "cell": [[11.281, 0.0, 0.0], [0.0, 7.977, 0.0], [0.0, 0.0, 29.0]], "added": ["F 10.99 4.05 15.21", "F 8.14 4.07 15.12", "F 2.62 4.11 15.11", "F 5.35 4.11 15.01", "F 1.28 2.26 14.00", "F 1.23 5.85 13.99", "F 9.46 2.26 13.92", "F 9.48 5.85 13.91", "F 6.93 2.27 13.76", "F 6.94 5.86 13.75", "F 3.80 2.29 13.73", "F 3.77 5.88 13.59", "F 11.01 4.04 12.89", "F 2.44 4.05 12.75", "F 8.26 4.05 12.75", "F 5.37 4.08 12.71"], "others": ["Al 1.13 4.05 14.06", "Al 9.60 4.05 14.03", "Al 6.78 4.07 13.88", "Al 3.94 4.09 13.84", "Al 2.43 1.35 12.84", "Al 2.32 6.80 12.83", "Al 8.29 1.35 12.78", "Al 8.30 6.76 12.78", "Al 11.10 0.10 11.75", "Al 1.39 6.09 10.43", "Al 1.38 1.94 10.42", "Al 4.18 1.88 10.41", "Al 6.99 1.88 10.39", "Al 7.09 6.07 10.38", "Al 9.83 6.07 10.38", "Al 9.76 1.97 10.37", "Al 5.63 4.02 9.17", "Al 11.27 4.01 9.17", "Al 2.83 3.99 9.11", "Al 8.44 4.00 9.07", "Al 5.59 7.91 9.04", "Al 2.83 7.95 8.97", "Al 11.25 0.02 8.97", "Al 8.44 0.01 8.90"]}, "second_code": {"method": "r²SCAN+rVV10 single points on the same structures, in our DFT code and in VASP (600 eV), in eV. Both use one k-point, so they compare the codes and aren't converged values.", "1/2 F₂(g) → F(surface)": {"our DFT code": -4.86, "VASP": -4.87}}, "run_times": ["r²SCAN+rVV10 relaxation of the starting surface in our DFT code, with other functionals' single points (64 atoms): 290 s on 16 vCPUs (AMD EPYC).", "r²SCAN+rVV10 relaxations of a gas in our DFT code, with other functionals' single points, 7 runs (1 to 4 atoms): 29 to 1,851 s each on 8 vCPUs (AMD EPYC, Intel Xeon).", "relaxations with the treatment undone, on the learned potential PET-MAD-S (1.6): 48 s on 32 vCPUs (Intel Xeon).", "r²SCAN+rVV10 relaxations of the surfaces that products leave behind, in our DFT code, with other functionals' single points, 2 runs (63 to 79 atoms): 539 to 4,173 s each on 32 vCPUs (AMD EPYC, Intel Xeon).", "basin hopping on the learned potentials PET-MAD-XS and PET-MAD-S (1.6), 2 runs (80 atoms): 1,889 to 2,160 s each on 16 vCPUs (AMD EPYC, Intel Xeon).", "relaxations with a learned potential, and not DFT, 5 runs (80 atoms): 1 to 34 s each on one shared H100.", "r²SCAN+rVV10 relaxations of a coverage's candidates in our DFT code, with other functionals' single points (80 atoms): 711 s on 32 vCPUs (AMD EPYC).", "single point with r²SCAN+rVV10 in our DFT code, 2 runs (64 to 80 atoms): 90 to 153 s each on 16 vCPUs (AMD EPYC, Intel Xeon)."]}